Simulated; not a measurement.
{"formula": "Tl3ZnMn2F9", "space_group": "P-3m1", "property": "magnetic ground state among collinear orders", "method": {"name": "r²SCAN+U (U = 1.7 eV on Mn)", "program": "dft", "known_error": "On oxides and halides with a U in our tests, it told rightly whether a magnet has a net moment or is an antiferromagnet in 158 of 184, missed measured ordered moments by 0.3 μB on average, and gave an order to 10 of 11 that really have none. Its competing phases and elements may have used any of our builds. Put on one zero, their energies agreed within 0.13 meV per atom in nine of ten, but about one magnetic run in fifty ended in another state."}, "notes": ["The moments are spins alone, and a site's is that within a sphere whose radius is about 0.4 of its atom's shortest bond.", "The values with spin–orbit coupling rest on a further run, with no atom moved and the spins started along c. All the others leave it out.", "In our tests on five chlorides and bromides, the gap in r²SCAN with a U was up to 1.5 eV too narrow. We have tested no fluoride, whose gap may be several eV too narrow.", "With spin–orbit coupling a gap in r²SCAN+U is usually too narrow, so it needn't be nearer the real one than the gap without."], "caution": "Some of these results are doubtful; see the notes after them.", "values": {"magnetic_order": "antiferromagnetic", "kind_of_order_is_decided_in_this_method": true, "net_moment_μB_per_formula_unit": 0.0, "site_moments_μB": {"Mn": [4.26, -4.26]}, "with_spin_orbit": {"sizes_of_spin_moments_μB": {"Mn": 4.26}}, "without_it_on_the_same_k_points": {"sizes_of_spin_moments_μB": {"Mn": 4.26}}, "list_of_orders": [{"order": "the ground state's order (spins opposed in all of the Mn–Mn pairs at 4.24 Å and all at 5.89 Å)", "energy_meV_per_magnetic_atom": -14.4}, {"order": "spins opposed in all of the Mn–Mn pairs at 4.24 Å and none at 5.89 Å", "energy_meV_per_magnetic_atom": -13.5}, {"order": "spins opposed in 2/3 of the Mn–Mn pairs at 4.24 Å and 2/3 at 5.89 Å", "energy_meV_per_magnetic_atom": -10.4}, {"order": "spins opposed in 2/3 of the Mn–Mn pairs at 4.24 Å and 1/3 at 5.89 Å", "energy_meV_per_magnetic_atom": -10.1}, {"order": "parallel spins", "energy_meV_per_magnetic_atom": 0}]}, "structure": {"cell": {"a": 5.94, "c": 7.28}, "sites": [["Tl", "1a", 0, 0, 0], ["Tl", "2d", "1/3", "2/3", 0.3354], ["Zn", "1b", 0, 0, 0.5], ["Mn", "2d", "1/3", "2/3", 0.8293], ["F", "3e", 0.5, 0, 0], ["F", "6i", 0.1631, 0.8369, 0.6617]], "relaxed_in": "r²SCAN+U (U = 1.7 eV on Mn)", "starting_structure": "a calculated one from the Alexandria database"}, "ground_state": {"method": "r²SCAN+U", "program": "dft", "energy_above_hull_meV_per_atom": 0}, "notes_on_the_results": {"notes": ["By their coarse meshes of k-points, the list's energies can be several meV off.", "Spins are opposed in all of the Mn–Mn pairs at 4.24 Å and in all at 5.89 Å. The spins form alternating (001) layers, 2.5 to 4.8 Å apart. The pairs that F bridges at over 140° are Mn–F–Mn at 4.24 Å (180°), all opposed.", "This is the lowest state found from eight collinear starts. The list's distances and energies, per Mn, are from rougher runs with fewer k-points, on the structure relaxed from parallel spins. With the two compared states relaxed and with the full k-points, this state lies 14.5 meV per Mn below parallel spins. In rougher runs, whose k-points may differ, another magnetic order lies only 0.9 meV per Mn above the one that is given, and has a gap in r²SCAN+U that is about 0.4 eV narrower. The list leaves out further states, from −6.1 up."]}}